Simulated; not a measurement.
{"material": "amorphous Mg₀.₇Ta₀.₃O₁.₄₅ on monolayer MoS₂", "family": "amorphous insulators on monolayer channels", "design": {"channel": "MoS2", "host": "Mg", "guest": "Ta", "share": 0.3, "nitrogen": 0}, "what": "one periodic stack of amorphous Mg₀.₇Ta₀.₃O₁.₄₅ and monolayer MoS₂, with two interfaces", "formula": "Mg37Mo12Ta16H8O81S24", "method": "A stack is periodic, with one perfect trigonal prismatic sheet of 12 formula units between the two faces of a film of the insulator. The film was melted and quenched alone by the learned potential PET-MAD, with every mass set to 25 u, and four hydrogens on each face, which extra anions balance (two H₂O in an oxide). Restraints kept it within 21 Å, the anions apart, and each hydrogen on an anion near its face. That potential, with D3's dispersion, laid the sheet on the film and set the stack's height. Then r²SCAN+rVV10 relaxed its atoms for up to about eight steps at Γ, and r²SCAN at one other k-point lined up the sheet and the film's middle by the potentials at their atoms. The insulator's edges are medians over 6 cells of the glass alone, which PET-MAD quenched and r²SCAN relaxed. They are from PBE0 with 1/ε∞ of exact exchange, in one snapshot of PET-MAD's zero-point and 300 K vibrations. The sheet is cut from the 2H crystal, as r²SCAN+rVV10 relaxes that. Its edges are the free sheet's in HSE06, each moved as spin–orbit coupling moves r²SCAN's. The code is our DFT code, but for the crystal, the spin–orbit shifts and the glass's ε∞, which are VASP's.", "check_against_measurements": {"summary": "This method failed its check, against 20 barriers for holes by photoemission on MoS₂ and WS₂ of one or more layers. A change of insulator was 1.31 eV off (root mean square), where 0.5 was allowed and predicting no change gives 1.28. The values were 1.0 eV off, and the worst, one each of TiO₂ and ZnO, 2.5 eV. Three changes of channel on silica were 0.95 eV off, against 0.57. Six conduction edges by internal photoemission were from 0.4 eV too low to 1.4 eV too high. These figures are from before hydrogen was tethered to the anions in the melt. The channel's gap, which the barrier for electrons subtracts, is unchecked, as are the density, the permittivity and the bonds.", "properties": {}}, "caveats": ["The barriers rest on the dipoles of the film's faces, which the potential and the assumed amount of hydrogen set, and the standard errors leave that out. The potential feels no long-range field, and nothing keeps a film unpolarised. So a stack's barriers are for the film's middle, between faces whose own can differ by 2 eV. An insulator that is grown on a sheet may meet it quite differently, and its screening of the sheet's gap isn't included.", "A stack has a gap if r²SCAN gives it over 0.3 eV at its one k-point. The others are averaged in, and the mean is unsound if they are the majority.", "By our own rule, a cell is partly crystallised if its cations' strongest Bragg peak is over half a perfect crystal's. Glassy ones have 0.15 to 0.4 of it, and some lie between.", "The hybrid's gaps of these glasses can miss those of real films by about 2 eV either way. Silica's is 9.9 eV against a measured 8.9 (Afanas'ev and Stesmans, 2000).", "The quick quench leaves defects in some films, such as molecules of water, or silicon with under four anions."], "this_stack": {"electron_barrier_ev": 2.614, "hole_barrier_ev": 1.541, "r2scan_gap_at_one_k_point_ev": 1.574}, "mean_of_all_stacks": {"electron_barrier_ev": 2.733, "hole_barrier_ev": 1.422, "percent_with_a_gap": 100.0}, "partly_crystallised": false, "strongest_bragg_peak_of_the_cations": 0.231, "closest_pair_across_without_hydrogen": {"atoms": "S–O", "angstrom": 3.1}, "hydrogens_on_no_anion": 0, "oxygens_with_two_or_more_hydrogens": 0, "quench_ps": 15.0, "structure_from_learned_potential": {"lattice_angstrom": [[11.0, 0.0, 0.0], [-5.5, 9.526, 0.0], [0.0, 0.0, 25.505]], "sites_fractional": [["Mo", 0.1609, 0.6498, 0.0605], ["S", 0.8282, 0.316, 0.9994], ["S", 0.8268, 0.3154, 0.1199], ["Mo", 0.3275, 0.9826, 0.0605], ["S", 0.9951, 0.65, 0.999], ["S", 0.9942, 0.6501, 0.1212], ["Mo", 0.1598, 0.1487, 0.0618], ["S", 0.8274, 0.8159, 0.999], ["S", 0.8273, 0.8145, 0.1202], ["Mo", 0.3276, 0.4853, 0.0619], ["S", 0.9959, 0.1505, 0.9999], ["S", 0.9931, 0.1495, 0.1222], ["Mo", 0.4942, 0.8161, 0.0606], ["S", 0.162, 0.4833, 0.0001], ["S", 0.1598, 0.4844, 0.1221], ["Mo", 0.4958, 0.3163, 0.0618], ["S", 0.1617, 0.9846, 0.9998], ["S", 0.1601, 0.9813, 0.1218], ["Mo", 0.6601, 0.6493, 0.0601], ["S", 0.328, 0.3175, 0.003], ["S", 0.3278, 0.3173, 0.1227], ["Mo", 0.8276, 0.9827, 0.0603], ["S", 0.4928, 0.6489, 0.9999], ["S", 0.4958, 0.6517, 0.1219], ["Mo", 0.6598, 0.1483, 0.06], ["S", 0.3279, 0.8166, 0.9996], ["S", 0.3274, 0.8163, 0.1215], ["Mo", 0.8279, 0.4838, 0.06], ["S", 0.4937, 0.1502, 0.9997], ["S", 0.4943, 0.1476, 0.1216], ["Mo", 0.9946, 0.816, 0.06], ["S", 0.6596, 0.482, 0.9994], ["S", 0.6632, 0.4856, 0.1216], ["Mo", 0.9954, 0.3168, 0.0607], ["S", 0.6604, 0.9823, 0.9992], ["S", 0.6608, 0.9832, 0.1212], ["O", 0.3531, 0.9797, 0.5215], ["O", 0.63, 0.0077, 0.4125], ["O", 0.7853, 0.3125, 0.8149], ["O", 0.6576, 0.8162, 0.5863], ["Mg", 0.3394, 0.6723, 0.4474], ["O", 0.253, 0.1508, 0.5617], ["O", 0.832, 0.0389, 0.5184], ["Mg", 0.2559, 0.8934, 0.6633], ["O", 0.3266, 0.8498, 0.4285], ["O", 0.9238, 0.6362, 0.7932], ["Mg", 0.2797, 0.7761, 0.5598], ["O", 0.5203, 0.6709, 0.4275], ["O", 0.785, 0.7653, 0.4478], ["Mg", 0.7106, 0.8739, 0.4071], ["O", 0.3195, 0.3872, 0.7819], ["Ta", 0.422, 0.7542, 0.6896], ["O", 0.1369, 0.8221, 0.3513], ["O", 0.365, 0.6256, 0.7412], ["O", 0.2495, 0.1311, 0.2716], ["O", 0.3251, 0.3012, 0.8844], ["Mg", 0.4442, 0.4912, 0.7147], ["O", 0.126, 0.2946, 0.37], ["O", 0.7964, 0.1285, 0.3019], ["Mg", 0.6126, 0.989, 0.3301], ["O", 0.9836, 0.9804, 0.3187], ["Ta", 0.47, 0.3184, 0.384], ["Mg", 0.9549, 0.1312, 0.3433], ["O", 0.8011, 0.1203, 0.6094], ["O", 0.6459, 0.1309, 0.5122], ["Mg", 0.9496, 0.0602, 0.6022], ["Mg", 0.7995, 0.9514, 0.7425], ["Mg", 0.1201, 0.4663, 0.3758], ["Mg", 0.9657, 0.4804, 0.8068], ["Mg", 0.3716, 0.3135, 0.5142], ["O", 0.9754, 0.386, 0.5325], ["Mg", 0.8624, 0.3226, 0.5968], ["O", 0.5913, 0.151, 0.7265], ["O", 0.0111, 0.8843, 0.8704], ["Mg", 0.0496, 0.0791, 0.2468], ["O", 0.8317, 0.3375, 0.4434], ["Mg", 0.9396, 0.3321, 0.2747], ["Mg", 0.7104, 0.534, 0.7693], ["O", 0.5293, 0.2983, 0.5361], ["Ta", 0.3573, 0.9716, 0.7891], ["O", 0.9067, 0.0569, 0.4187], ["Ta", 0.7076, 0.1426, 0.7839], ["O", 0.5158, 0.3573, 0.7426], ["O", 0.2154, 0.8351, 0.8299], ["O", 0.4633, 0.3721, 0.6428], ["Ta", 0.168, 0.9706, 0.5374], ["O", 0.1155, 0.9778, 0.4635], ["Mg", 0.7888, 0.4015, 0.378], ["O", 0.963, 0.5252, 0.6209], ["O", 0.3002, 0.6163, 0.53], ["Ta", 0.9565, 0.5693, 0.6902], ["Ta", 0.6591, 0.9762, 0.5573], ["Mg", 0.6988, 0.448, 0.2715], ["O", 0.3666, 0.8812, 0.724], ["Mg", 0.806, 0.814, 0.2962], ["Mg", 0.9508, 0.6901, 0.5764], ["Mg", 0.6734, 0.0733, 0.6687], ["Mg", 0.3096, 0.8185, 0.3471], ["O", 0.5143, 0.8625, 0.5049], ["O", 0.6701, 0.2919, 0.6235], ["O", 0.1718, 0.2814, 0.4859], ["O", 0.0475, 0.5041, 0.7328], ["O", 0.9606, 0.4576, 0.3347], ["O", 0.6688, 0.4608, 0.4223], ["Mg", 0.4669, 0.6308, 0.5689], ["O", 0.1089, 0.4434, 0.8259], ["Mg", 0.132, 0.1683, 0.4224], ["O", 0.8171, 0.5086, 0.524], ["O", 0.8284, 0.3954, 0.238], ["Mg", 0.6608, 0.3159, 0.4832], ["O", 0.5384, 0.31, 0.2311], ["Mg", 0.1646, 0.9998, 0.3296], ["O", 0.2876, 0.1626, 0.3781], ["O", 0.437, 0.4361, 0.3372], ["Mg", 0.1887, 0.4472, 0.7565], ["Mg", 0.1212, 0.8128, 0.4296], ["Mg", 0.821, 0.1539, 0.4592], ["O", 0.4873, 0.6372, 0.648], ["O", 0.1886, 0.9671, 0.7534], ["O", 0.0884, 0.7171, 0.5081], ["O", 0.0701, 0.26, 0.2667], ["O", 0.1331, 0.5063, 0.4555], ["O", 0.8468, 0.9398, 0.2327], ["Ta", 0.5476, 0.2731, 0.682], ["O", 0.5994, 0.4847, 0.8334], ["O", 0.24, 0.3862, 0.6849], ["O", 0.7736, 0.0148, 0.8142], ["O", 0.6434, 0.8189, 0.3339], ["O", 0.9579, 0.6121, 0.4159], ["Mg", 0.971, 0.6484, 0.334], ["Mg", 0.2393, 0.297, 0.3078], ["O", 0.1243, 0.1058, 0.6516], ["O", 0.6037, 0.3086, 0.336], ["O", 0.591, 0.5767, 0.5288], ["Ta", 0.4887, 0.0052, 0.4594], ["O", 0.1611, 0.8525, 0.5941], ["Ta", 0.9674, 0.5256, 0.4785], ["O", 0.7674, 0.4584, 0.7081], ["O", 0.531, 0.9971, 0.8148], ["Mg", 0.4929, 0.1338, 0.5774], ["O", 0.3313, 0.424, 0.567], ["O", 0.3959, 0.1075, 0.6556], ["Ta", 0.6997, 0.7371, 0.6541], ["O", 0.9739, 0.9054, 0.5545], ["O", 0.5301, 0.9843, 0.6069], ["O", 0.8202, 0.1413, 0.7286], ["O", 0.4312, 0.4006, 0.4451], ["Mg", 0.6485, 0.4586, 0.5783], ["O", 0.4026, 0.1495, 0.8142], ["O", 0.8044, 0.6341, 0.3024], ["O", 0.9307, 0.8938, 0.767], ["O", 0.7708, 0.6385, 0.6176], ["O", 0.4428, 0.9828, 0.3083], ["Mg", 0.4734, 0.6331, 0.3499], ["O", 0.3024, 0.6397, 0.3628], ["O", 0.5028, 0.1733, 0.4338], ["Ta", 0.6218, 0.59, 0.4579], ["O", 0.8613, 0.9132, 0.6666], ["Mg", 0.4393, 0.1445, 0.2763], ["O", 0.6207, 0.8806, 0.6975], ["O", 0.2955, 0.7322, 0.6359], ["Ta", 0.0372, 0.8326, 0.8026], ["Ta", 0.2504, 0.2887, 0.6295], ["O", 0.0865, 0.2798, 0.5906], ["Ta", 0.425, 0.3357, 0.8211], ["Ta", 0.1618, 0.4104, 0.5284], ["O", 0.0418, 0.766, 0.6886], ["Mg", 0.9162, 0.9401, 0.4827], ["Mg", 0.0417, 0.9486, 0.6992], ["O", 0.6638, 0.6504, 0.7202], ["H", 0.7864, 0.354, 0.2049], ["H", 0.7987, 0.9149, 0.1997], ["H", 0.8035, 0.0755, 0.2722], ["H", 0.4757, 0.3205, 0.208], ["H", 0.138, 0.4114, 0.8556], ["H", 0.0674, 0.8917, 0.9005], ["H", 0.7212, 0.9558, 0.8431], ["H", 0.3363, 0.3078, 0.9219]]}, "structure_after_r2scan": {"lattice_angstrom": [[11.0, 0.0, 0.0], [-5.5, 9.526, 0.0], [0.0, 0.0, 25.505]], "sites_fractional": [["Mo", 0.1919, 0.5818, 0.058], ["S", 0.8595, 0.2485, 0.9968], ["S", 0.859, 0.2484, 0.1193], ["Mo", 0.3594, 0.9153, 0.0579], ["S", 0.0255, 0.5817, 0.9965], ["S", 0.0253, 0.5818, 0.1193], ["Mo", 0.1918, 0.0808, 0.0583], ["S", 0.8586, 0.7481, 0.9966], ["S", 0.8587, 0.748, 0.1192], ["Mo", 0.3586, 0.4155, 0.0582], ["S", 0.0261, 0.0819, 0.9969], ["S", 0.0262, 0.0817, 0.1194], ["Mo", 0.5249, 0.7477, 0.0576], ["S", 0.1919, 0.415, 0.9969], ["S", 0.1921, 0.4157, 0.1196], ["Mo", 0.5268, 0.2485, 0.0584], ["S", 0.1921, 0.915, 0.9967], ["S", 0.1921, 0.9141, 0.1193], ["Mo", 0.6921, 0.5817, 0.0577], ["S", 0.3595, 0.2476, 0.9983], ["S", 0.359, 0.2483, 0.1192], ["Mo", 0.8591, 0.9148, 0.0579], ["S", 0.5249, 0.581, 0.9965], ["S", 0.5257, 0.5819, 0.1193], ["Mo", 0.6923, 0.082, 0.0578], ["S", 0.3585, 0.7484, 0.9966], ["S", 0.3589, 0.7484, 0.1191], ["Mo", 0.8593, 0.4154, 0.0579], ["S", 0.5261, 0.0822, 0.9967], ["S", 0.5261, 0.0818, 0.1195], ["Mo", 0.0252, 0.7479, 0.0579], ["S", 0.6923, 0.4148, 0.9965], ["S", 0.6931, 0.416, 0.1189], ["Mo", 0.0261, 0.2486, 0.0582], ["S", 0.6923, 0.915, 0.9966], ["S", 0.691, 0.9144, 0.1184], ["O", 0.345, 0.9987, 0.5223], ["O", 0.6208, 0.022, 0.4136], ["O", 0.7786, 0.3327, 0.8174], ["O", 0.6502, 0.836, 0.5873], ["Mg", 0.3315, 0.6875, 0.4479], ["O", 0.2483, 0.1712, 0.5635], ["O", 0.8239, 0.0581, 0.5192], ["Mg", 0.2474, 0.9134, 0.6627], ["O", 0.318, 0.8647, 0.4296], ["O", 0.9182, 0.6577, 0.7929], ["Mg", 0.2705, 0.7934, 0.5589], ["O", 0.5143, 0.6875, 0.4283], ["O", 0.779, 0.7819, 0.4492], ["Mg", 0.7017, 0.8879, 0.4082], ["O", 0.3129, 0.4134, 0.7843], ["Ta", 0.4133, 0.776, 0.6894], ["O", 0.1297, 0.8376, 0.3519], ["O", 0.3555, 0.6471, 0.741], ["O", 0.2429, 0.1452, 0.2712], ["O", 0.3162, 0.3278, 0.886], ["Mg", 0.4367, 0.5155, 0.7154], ["O", 0.1149, 0.308, 0.3687], ["O", 0.7881, 0.1423, 0.3022], ["Mg", 0.605, 0.0024, 0.3314], ["O", 0.9753, 0.9949, 0.3191], ["Ta", 0.4613, 0.3345, 0.3848], ["Mg", 0.9434, 0.1421, 0.3446], ["O", 0.7946, 0.1405, 0.6108], ["O", 0.6374, 0.1487, 0.5129], ["Mg", 0.9428, 0.081, 0.6044], ["Mg", 0.7861, 0.9669, 0.7444], ["Mg", 0.1119, 0.481, 0.3762], ["Mg", 0.9581, 0.5008, 0.8073], ["Mg", 0.364, 0.3314, 0.5151], ["O", 0.9695, 0.407, 0.5344], ["Mg", 0.8567, 0.3434, 0.5989], ["O", 0.5814, 0.1719, 0.7287], ["O", 0.9989, 0.9001, 0.873], ["Mg", 0.0414, 0.0899, 0.247], ["O", 0.8225, 0.3528, 0.4439], ["Mg", 0.9328, 0.3451, 0.2742], ["Mg", 0.7028, 0.5573, 0.7699], ["O", 0.5221, 0.3169, 0.5367], ["Ta", 0.3494, 0.9936, 0.7899], ["O", 0.8976, 0.0718, 0.4193], ["Ta", 0.6991, 0.1629, 0.7858], ["O", 0.5054, 0.3797, 0.7431], ["O", 0.2083, 0.8589, 0.8315], ["O", 0.4584, 0.3934, 0.6425], ["Ta", 0.1599, 0.9914, 0.5384], ["O", 0.1083, 0.9951, 0.4644], ["Mg", 0.7808, 0.4187, 0.3785], ["O", 0.9547, 0.5464, 0.6224], ["O", 0.292, 0.633, 0.5298], ["Ta", 0.9472, 0.5917, 0.6914], ["Ta", 0.6522, 0.9975, 0.5587], ["Mg", 0.6933, 0.4571, 0.2712], ["O", 0.3553, 0.901, 0.7247], ["Mg", 0.7997, 0.8239, 0.2969], ["Mg", 0.9438, 0.7069, 0.5767], ["Mg", 0.6659, 0.0953, 0.6703], ["Mg", 0.3022, 0.834, 0.3484], ["O", 0.5047, 0.8809, 0.507], ["O", 0.6629, 0.3107, 0.6251], ["O", 0.1629, 0.2962, 0.4868], ["O", 0.0379, 0.5237, 0.7327], ["O", 0.9515, 0.4704, 0.334], ["O", 0.6603, 0.477, 0.4225], ["Mg", 0.4591, 0.6501, 0.5695], ["O", 0.1017, 0.4645, 0.8264], ["Mg", 0.1242, 0.1861, 0.4228], ["O", 0.8085, 0.5265, 0.5241], ["O", 0.8207, 0.4035, 0.2345], ["Mg", 0.6522, 0.332, 0.484], ["O", 0.5332, 0.3191, 0.2296], ["Mg", 0.1569, 0.0151, 0.3302], ["O", 0.2784, 0.179, 0.378], ["O", 0.4278, 0.451, 0.3372], ["Mg", 0.1804, 0.4687, 0.7564], ["Mg", 0.1118, 0.828, 0.4307], ["Mg", 0.8094, 0.1681, 0.4591], ["O", 0.4796, 0.6577, 0.6487], ["O", 0.1782, 0.9897, 0.756], ["O", 0.0812, 0.7318, 0.5079], ["O", 0.0624, 0.2728, 0.2638], ["O", 0.1241, 0.5193, 0.4558], ["O", 0.8475, 0.9364, 0.2297], ["Ta", 0.5398, 0.2943, 0.683], ["O", 0.5943, 0.5052, 0.8347], ["O", 0.2338, 0.4049, 0.6863], ["O", 0.7599, 0.0299, 0.816], ["O", 0.6379, 0.8332, 0.3344], ["O", 0.9507, 0.6258, 0.4157], ["Mg", 0.966, 0.6624, 0.3346], ["Mg", 0.2301, 0.3108, 0.3073], ["O", 0.1168, 0.1248, 0.653], ["O", 0.5938, 0.3224, 0.3361], ["O", 0.5828, 0.5949, 0.5298], ["Ta", 0.479, 0.0214, 0.4607], ["O", 0.1518, 0.8697, 0.5938], ["Ta", 0.9593, 0.5408, 0.4791], ["O", 0.758, 0.4795, 0.709], ["O", 0.5211, 0.0187, 0.8169], ["Mg", 0.4847, 0.1531, 0.5786], ["O", 0.3237, 0.4425, 0.5676], ["O", 0.388, 0.1282, 0.6567], ["Ta", 0.6924, 0.7576, 0.6544], ["O", 0.9668, 0.9275, 0.5556], ["O", 0.5241, 0.0059, 0.6089], ["O", 0.8113, 0.1606, 0.7308], ["O", 0.4232, 0.4177, 0.4455], ["Mg", 0.6404, 0.477, 0.5796], ["O", 0.3931, 0.1719, 0.8164], ["O", 0.7986, 0.6435, 0.3022], ["O", 0.92, 0.9127, 0.7691], ["O", 0.7647, 0.6585, 0.6188], ["O", 0.436, 0.9964, 0.3092], ["Mg", 0.4655, 0.6477, 0.3507], ["O", 0.2947, 0.6549, 0.3637], ["O", 0.4925, 0.1891, 0.4345], ["Ta", 0.6157, 0.6067, 0.4593], ["O", 0.8521, 0.9338, 0.6683], ["Mg", 0.4341, 0.1597, 0.2787], ["O", 0.6108, 0.902, 0.6987], ["O", 0.2873, 0.7527, 0.6353], ["Ta", 0.0291, 0.8542, 0.8044], ["Ta", 0.2438, 0.3077, 0.6305], ["O", 0.0804, 0.2989, 0.5918], ["Ta", 0.4186, 0.3593, 0.8215], ["Ta", 0.1543, 0.4273, 0.5287], ["O", 0.0352, 0.7889, 0.6893], ["Mg", 0.9081, 0.959, 0.4839], ["Mg", 0.0322, 0.9694, 0.7013], ["O", 0.6559, 0.6732, 0.7213], ["H", 0.7692, 0.352, 0.2041], ["H", 0.796, 0.9133, 0.1974], ["H", 0.7953, 0.0909, 0.2722], ["H", 0.4606, 0.3259, 0.2113], ["H", 0.137, 0.4355, 0.8551], ["H", 0.0679, 0.9264, 0.9004], ["H", 0.702, 0.9695, 0.8437], ["H", 0.341, 0.298, 0.9177]]}, "definitions": "The barrier for holes is the channel's valence edge less the insulator's, and that for electrons is the insulator's conduction edge less the channel's. By our own rule, the glass's valence edge passes over one filled level for every 20 anions, which in oxides usually puts it 0.2 to 0.7 eV under the highest, and with nitrogen can put it further. Its conduction edge passes over up to as many empty levels that are spread over fewer than ten atoms.", "run_times": ["r²SCAN and HSE06 on the channel in our DFT code, 2 runs (3 to 12 atoms): 8 to 30 s each on 16 vCPUs (AMD EPYC, Intel Xeon).", "melt, quench and vibrations of the glass with PET-MAD, 6 runs (115 atoms): 2,219 to 2,625 s each on 4 vCPUs (AMD EPYC).", "r²SCAN relaxation of the glass in our DFT code, 6 runs (115 atoms): 159 to 523 s each on 16 vCPUs (AMD EPYC).", "levels of the glass in our DFT code, once with HSE06 and twice with dielectric-dependent PBE0, 6 runs (115 atoms): 299 to 588 s each on 16 vCPUs (AMD EPYC).", "melt and quench of the film with PET-MAD, 16 runs (142 atoms): 859 to 3,323 s each on 4 vCPUs (AMD EPYC, Intel Xeon).", "relaxation of the sheet on the film with PET-MAD and D3, 16 runs (178 atoms): 377 to 754 s each on 4 vCPUs (AMD EPYC, Intel Xeon).", "r²SCAN+rVV10 relaxation of the stack in our DFT code, 16 runs (178 atoms): 63 to 123 s each on 16 vCPUs (AMD EPYC)."]}